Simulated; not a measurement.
{"formula": "Cu2In2Te3S", "space_group": "C2", "property": "surface energy and band edges", "of": {"face": "(0 0 1)", "termination": "half a plane of Te, with Cu at 0.89 Å beneath it as cut"}, "method": {"name": "r²SCAN+rVV10 on a slab, with HSE06 for the band edges that are marked so", "program": "dft", "known_error": "In our tests on ten faces, ionisation energies were on average 0.4 eV off in HSE06 and 0.8 in r²SCAN, and up to 1.1 and 1.7 too low (MgO), and seven faces' affinities 0.3 and 0.4 eV off on average, and up to 0.9 and 1.2; the surface energy is untested."}, "notes": ["The cut leaves half of one plane on each side, and a face that ends in a whole plane can have very different values.", "The cut breaks 7.4 Cu–Te (2.58 to 2.60 Å) and 2.5 In–Te (2.82 Å) bonds per nm², for the two new faces together.", "The slab is bare and stoichiometric. A learned potential (PET-OMat) chose its cut and starting positions, from which r²SCAN+rVV10 relaxed it, with its middle held. A reconstruction may have been missed.", "The remaining notes are on the crystal's structure and ground state.", "r²SCAN+rVV10 puts Cu's and Ag's filled d levels too high, so such a compound's gap is typically 0.6 to 1.1 eV too narrow, and can close.", "With spin–orbit coupling a gap in r²SCAN+rVV10 is usually too narrow, so it needn't be nearer the real one than the gap without."], "caution": "Some of these results are doubtful; see the notes after them.", "values": {"surface_energy_J_per_m2": 0.58, "ionisation_energy_eV": 5.04, "electron_affinity_eV": 4.62, "ionisation_energy_hse06_eV": 5.43, "electron_affinity_hse06_eV": 4.44, "gap_at_face_eV": 0.43, "tensile_surface_stress_averaged_over_directions_N_per_m": 0.1, "outer_atoms_move_out_from_slab_middle_A": {"Te": 0.24}}, "structure": {"cell": {"a": 13.473, "b": 6.014, "c": 6.04, "beta": 116.6}, "sites": [["Cu", "4c", 0.1131, 0, 0.8351], ["In", "4c", 0.1203, 0.4564, 0.3844], ["Te", "2a", 0, 0.759, 0], ["Te", "4c", 0.2492, 0.7257, 0.7884], ["S", "2b", 0, 0.2036, 0.5]], "relaxed_in": "r²SCAN+rVV10", "starting_structure": "a calculated one from the Open Quantum Materials Database", "slab": {"atoms": 64, "thickness_A": 21.6, "surface_cell": {"a": 6.01, "b": 13.47, "gamma": 90.0}}}, "ground_state": {"method": "r²SCAN+rVV10", "program": "dft", "energy_above_hull_meV_per_atom": 20, "magnetic_order": "none"}, "notes_on_the_results": {"notes": ["Relaxing moves Cu atoms by up to 1.1 Å, so the values are of a face that has rearranged, and may no longer end as it was cut.", "The values leave out spin–orbit coupling, which takes the crystal's gap from 0.43 to 0.31 eV, and can move both band edges.", "Another cut of this face, which the learned potential puts about as low or lower, wasn't calculated to the end or failed a check."]}, "run_times": {"this_property": ["The learned potential PET-OMat, first guess at the structure, which DFT may not use (8 atoms): 6 s on 4 vCPUs (Intel Xeon).", "The learned potential PET-OMat, screening and relaxations of candidate slabs, 3 runs (at most 128 atoms): from 73 s (1 face) to 3.8 min (15 faces) on 16 vCPUs, summing to 7.1 min.", "r²SCAN+rVV10 single point, 18 runs: from 19 s (24 atoms, 9 k-points, cell with vacuum) to 5.4 min (64 atoms, 40 k-points, cell with vacuum) on 16 vCPUs, summing to 26 min.", "r²SCAN+rVV10 single point, 3 runs: from 30 s (8 atoms, 140 k-points) to 85 s (16 atoms, 105 k-points) on 4 vCPUs (Intel Xeon), summing to 2.6 min.", "r²SCAN+rVV10 single point (16 atoms, 520 k-points): 7 s on one H100 GPU.", "r²SCAN+rVV10 relaxation in a fixed cell, 6 runs (cell with vacuum): from 30 s (24 atoms, 12 k-points, 5 steps) to 2.7 min (64 atoms, 8 k-points, 7 steps) on 16 vCPUs (AMD EPYC), summing to 7.9 min.", "r²SCAN+rVV10 single point with band energies, 3 runs (cell with vacuum): from 74 s (32 atoms, 20 k-points, bands at 20 k-points) to 3.9 min (64 atoms, 15 k-points, bands at 14 k-points) on 16 vCPUs (AMD EPYC), summing to 6.5 min.", "r²SCAN+rVV10 single point with band energies, 2 runs (8 atoms, bands at 1 k-point): 14 s (75 k-points) and 19 s (5×5×5 k-mesh) on 4 vCPUs (AMD EPYC).", "HSE06 single point with band energies (8 atoms, 75 k-points, bands at 1 k-point): 33 s on 16 vCPUs (AMD EPYC).", "HSE06 single point, 3 runs: from 2.6 min (8 atoms, 75 k-points) to 11 min (24 atoms, 9 k-points, cell with vacuum) on 16 vCPUs, summing to 24 min.", "HSE06 single point (48 atoms, 6 k-points, cell with vacuum): 2.9 h on 32 vCPUs (AMD EPYC).", "Together these used 111 vCPU-hours and 7 s of an H100.", "These runs were for 5 cuts of its faces together."]}}